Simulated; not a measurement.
{"title": "A matched pair for the selective deposition of Mo: Mo(CO)₆, with OctSH as the inhibitor, on W(110) and on Si₃N₄", "precursor": "Mo(CO)₆ [hexacarbonylmolybdenum]", "inhibitor": "OctSH [1-octanethiol]", "co-reactant": "H₂ [hydrogen]", "series": ["Selective deposition: each precursor, after OctSH [1-octanethiol], on two surfaces. The first is bare W(110), and the second is amorphous Si₃N₄ with 4.3 NH₂ and 4.3 NH per nm²", "Selective deposition: Mo(CO)₆ [hexacarbonylmolybdenum], after each inhibitor, on two surfaces. The first is bare W(110), and the second is amorphous Si₃N₄ with 4.3 NH₂ and 4.3 NH per nm²"], "method": "Plane-wave PAW DFT, on periodic slabs. Learned potentials quenched any glass and proposed the poses and paths, and r²SCAN+rVV10 refined the lowest, so it gives the structures, bond lengths and charges. The other functionals' energies are single points on those structures, with hybrids only where the slab has a gap. A lower pose or path may exist, and only a few sorts of first reaction were searched. On a layer those were up to three sorts at what is left of the surface, and one attack on the inhibitor.", "known_errors": "Such calculations failed our test of whether they predict a measured selectivity. A kinetic rule, which we fixed beforehand, turned their energies into a call of growth on one surface, on the other, or with no selectivity. It was right for 22 of 50 published cases (44%), where always saying “no selectivity” is right for 25. Of the 25 selective cases it got 6 and had 3 backwards, and it called 9 of the other 25 selective. Where all the functionals agreed it was right for 19 of 38. On 24 further cases it got 11, as does that same guess. This tests the slabs, the energies and that rule together, and says nothing of any one energy's accuracy. The simpler comparisons of rates that are given here weren't tested themselves, and neither they nor the methods' agreement should be read as a forecast of whether or where a film grows. Each surface is one small, ideal patch, which is taken to stay as it is. A rate is that of the most reactive site that was found, however scarce, so a face with few such sites can seem as reactive as one with many. Steps, grain boundaries, dirt, later reactions, the precursor's decomposition in the gas and the growth of nuclei are left out, so a ratio of first steps' rates isn't a film's selectivity. This method's transition states missed our check against measurements: r²SCAN+rVV10 put 18 of 19, mostly of small molecules on silicon and metals, lower against the gas than experiments do, and was off by 0.38 eV on average (76% of their mean size, or 3.7 decades in a rate at 250 °C), and rev-vdW-DF2 by 0.30 eV (59%). A second check judged r²SCAN+rVV10's mean errors by pass marks that we fixed beforehand. Its measurements are mostly of small molecules, and its desorptions mostly of weakly bound ones, near 200 K. The 55 free-energy barriers to desorption from metals were 22% off, mostly too high, which passes, but is no better than guessing one value for all (rev-vdW-DF2 was 30% off, mostly too low, and misses). Without Au and Ag r²SCAN+rVV10's error is 32%, which would miss. The 31 on bare oxides and graphite were 18% off, which passes (rev-vdW-DF2 was 29% off, and misses). The 20 prefactors of desorption were 1.5 decades off, mostly too high, which only just passes, but is no better than guessing one value for all. The 16 free-energy barriers to a first reaction on metals were 26% off, mostly too low, which misses (rev-vdW-DF2 was 26% off, mostly too low, and misses). The 14 free-energy barriers to a layer's decomposition on metals were 51% off, mostly too high, which misses, and is no better than guessing one value for all (rev-vdW-DF2 was 50% off, and misses). The worst was four times too high, in a perfect layer that left its fragments no free site, and 3 more layers gave no value. The 10 chances that a precursor reacts at a collision were 4.2 decades off, too high in 8, which misses, and is no better than guessing one value for all (rev-vdW-DF2 was 4.0 decades off, too high in 8, and misses). About half of those references are our estimates from the dose that saturates a face, whereas the calculation is for its best site. The 12 chances that H₂ or CH₄ reacts at a collision with a metal were 1.6 decades off, too high in 12, which passes (rev-vdW-DF2 was 1.0 decades off, too high in 10, and passes). The 43 full layers' densities were 27% off, which misses. On metals the outcome was right for 42 of 43 molecules that react on heating, and 18 of 27 that leave whole, which misses. Another 5 of its slowest cases hadn't ended. No rate was checked for a precursor of Mo, Ru or Hf, on a native oxide, or for any precursor on a layer. The Si₃N₄ slab isn't in its lowest form. The values here count from the slab as it was prepared, unless they say otherwise.", "definitions": "Energies are electronic ones, in eV, with no zero-point term. A binding energy, a top and a reaction energy count from the surface and the molecule apart, and are negative where they lie lower. A reaction's top is its highest saddle, or what stands in for one, and its products may lie higher still. Its barrier is that top above the whole molecule's bound state, as it's given. No barrier was searched between that state and the gas or a path's start, so the desorption barrier is taken as the binding's size. A reaction's values are those of the site where its path was followed, and its product may lie lower at another. A table of the fastest reaction's rates takes each method's own fastest at each temperature. But on a layer each reaction's way in from the gas was followed too, and gives the top where it's the harder step. A layer's loss counts from the intact layer, with any co-reactant apart. It's that of one of the better-held molecules, so a weaker one may go sooner, and the last ones later. A method that has no value for it is given r²SCAN+rVV10's in the fates. Those and the uptakes are a freshly dosed layer's, before any co-reactant. A star marks what is bound to the surface, and ·H a molecule or ligand that has taken up a hydrogen.", "rates": {"about": "Rates are by transition-state theory, from each named method's energies on r²SCAN+rVV10's structures, with a value for each temperature. The spread is the range of the methods' logarithms. rev-vdW-DF2 and optB88-vdW are close kin, so their agreement shows little. Gases are ideal, with their translation, rigid rotation, symmetry number and spin. Calculated vibrations are r²SCAN+rVV10's harmonic ones, of the whole molecule and of the surface's light atoms that it engages. A small imaginary one counts as real, and any under 50 cm⁻¹ is raised to that. Estimated vibrations come from a rule of ours, which turns a gas's rigid motions into soft vibrations and is fitted to calculated ones, so their prefactors are only typical ones. On 919 calculated states, most of them outside that fit, it misses the free energy's thermal part by 12% on average (about 13-fold in a rate at 280 °C), and by far more with bulky ligands, so it's shifted to match a like calculated state where there is one. For a bulky precursor that is bonded or reacting on an insulator's layer, that shift instead comes from fits of ours to how tightly its structure is held, made on about 4,000 calculated states. With each face left out in turn, they miss those states' thermal part by 5% on average (about threefold in a rate at 250 °C). They're less sure in the most crowded states, and at a top that is no saddle. On a conductor's layer the same fits are used, and are less sure, since they were made on insulators. They're corrected there by half of their mean miss on the clean face, for that precursor or else for others. Every site is taken to cover 0.2 nm², to match the calculated one, to ignore its neighbours and to trap each molecule that strikes it while it's empty. Desorption follows from that by detailed balance. “At once” marks a constant over kT/h, about 10¹³ s⁻¹, where this theory fails and no spread is given. A reaction's rate is how fast an unreacted site is converted for good, if that were its only reaction. A product can fall back until its by-product leaves, or until a further step uses it up, which is assumed to take a second. Only the time that a site spends unreacted is counted, so a rate can exceed that step's. A layer's group that leaves as a molecule counts as lost only once it's in the gas. An H atom that splits off an arriving molecule on a metal is assumed not to return. The rate includes the wait for a molecule, so it can't exceed the collisions, and methods that all reach that limit may still differ on the barrier. Tunnelling, other conformers and a weakly bound molecule's free gliding are left out, so the spread isn't the whole error. These are single steps on an ideal face, and not rates of growth.", "celsius": [150, 250, 350], "pressures_Pa": {"precursor": 10, "inhibitor": 100, "co-reactant": 100}}, "surfaces": {"W(110)": {"is": "bare W(110)", "work_function_eV": {"r²SCAN+rVV10": 4.99}}, "Si₃N₄": {"is": "amorphous Si₃N₄ with 4.3 NH₂ and 4.3 NH per nm²", "note": "This is one patch of 1.2 nm² of one glass, whose sites differ from each other and from other patches'. Its top has tetrahedra that share an edge, which may be unusually reactive.", "slab's_band_edges_from_the_vacuum_eV": {"r²SCAN+rVV10": {"highest_filled": -4.53, "lowest_empty": -0.76}, "HSE06-D3(BJ)": {"highest_filled": -5.15, "lowest_empty": -0.75}}}}, "precursor_on_the_clean_surfaces": {"W(110)": {"doubts": ["Some of these results are doubtful; see the notes after them."], "whole_molecule": {"held_by": "8 bonds between its C and the face's W, 4 bonds between its Mo and the face's W and 4 bonds between its O and the face's W", "shortest_distances_Å": {"its C to the face's W": 2.01, "its Mo to the face's W": 2.74, "its O to the face's W": 2.05}, "its_most_stretched_bond": "Mo–C, by 27%", "bader_charge_of_the_bound_molecule_e": -3.26, "binding_energy_eV": {"r²SCAN+rVV10": -5.52, "rev-vdW-DF2": -4.76, "optB88-vdW": -4.43, "spread": "1.09 eV (20%)"}, "vibrations": "calculated", "desorption": {"log10_prefactor_per_second_at_250_C": 19.9, "log10_rate_constant_per_second": {"r²SCAN+rVV10": [-46.4, -33.7, -25.1], "rev-vdW-DF2": [-37.3, -26.3, -18.9], "optB88-vdW": [-33.3, -23.1, -16.2], "spread": [13.1, 10.6, 8.9]}}}, "fastest_reaction_by_r²SCAN+rVV10_at_250_C": {"equation": "Mo(CO)₆ → Mo(CO)₅* + CO*", "doubts": ["Some of these results are doubtful; see the notes after them."], "sort": "scission of its Mo–CO bond", "lengths_at_its_top_Å": {"Mo–C, parting": 2.58}, "bader_charge_of_the_gas's_atoms_at_its_end_e": -3.26, "reaction_energy_eV": {"r²SCAN+rVV10": -6.22, "rev-vdW-DF2": -5.41, "optB88-vdW": -5.06, "spread": "1.16 eV (19%)"}, "vibrations": "calculated and estimated", "notes_on_the_results": {"doubts": ["A constrained structure stands in for its transition state, so its rate is rough.", "Its reaction energy is that of a lower form of the product, to which no way was calculated."]}}, "notes_on_the_results": {"doubts": ["The bound molecule has a bond far longer than in the gas (Mo–C, by 27%), so it's only loosely called whole."]}}, "Si₃N₄": {"whole_molecule": {"held_by": "1 hydrogen bond between its O and the face's H", "shortest_distances_Å": {"its O to the face's H": 2.25}, "bader_charge_of_the_bound_molecule_e": -0.04, "binding_energy_eV": {"r²SCAN+rVV10": -0.55, "rev-vdW-DF2": -0.41, "optB88-vdW": -0.62, "HSE06-D3(BJ)": -0.67, "ωB97M-V": -0.6, "spread": "0.26 eV (47%)"}, "vibrations": "calculated", "desorption": {"log10_prefactor_per_second_at_250_C": 16.8, "log10_rate_constant_per_second": {"r²SCAN+rVV10": [11.6, 12.6, "at once"], "rev-vdW-DF2": ["at once", "at once", "at once"], "optB88-vdW": [10.7, 11.9, 12.7], "HSE06-D3(BJ)": [10.1, 11.4, 12.3], "ωB97M-V": [10.9, 12.1, 12.8]}}}, "fastest_reaction_by_r²SCAN+rVV10_at_250_C": {"equation": "Mo(CO)₆ → Mo(CO)₅* + CO", "sort": "loss of its CO to the gas", "lengths_at_its_top_Å": {"Mo–C, parting": 2.66, "Mo–N, forming": 2.89}, "reaction_energy_with_the_by_product_in_the_gas_eV": {"r²SCAN+rVV10": -0.04, "rev-vdW-DF2": 0.04, "optB88-vdW": -0.15, "HSE06-D3(BJ)": -0.2, "ωB97M-V": -0.19, "spread": "0.24 eV"}, "desorption_barrier_of_the_by_product_eV": {"r²SCAN+rVV10": 0.32, "rev-vdW-DF2": 0.29, "optB88-vdW": 0.37, "HSE06-D3(BJ)": 0.35, "ωB97M-V": 0.32, "spread": "0.08 eV (25%)"}, "vibrations": "calculated", "log10_prefactor_per_second_at_250_C": 12.6}, "other_reactions": [{"equation": "Mo(CO)₆ → MoC₆O₆(NH₂)*, with what it took from the face in brackets", "doubts": ["Some of these results are doubtful; see the notes after them."], "r²SCAN+rVV10": {"reaction_energy_eV": -0.6}, "notes_on_the_results": {"doubts": ["Its reaction energy is that of a lower form of the product, to which no way was calculated."]}}]}}, "inhibitor_on_the_clean_surfaces": {"W(110)": {"cell": "1.48 nm², 84 atoms before the gas, 3×3 k-points and 510 eV", "whole_molecule": {"held_by": "2 bonds between its S and the face's W", "shortest_distances_Å": {"its S to the face's W": 2.42}, "bader_charge_of_the_bound_molecule_e": -0.31, "binding_energy_eV": {"r²SCAN+rVV10": -2.61, "rev-vdW-DF2": -2.27, "optB88-vdW": -2.3, "spread": "0.34 eV (13%)"}, "vibrations": "calculated", "desorption": {"log10_prefactor_per_second_at_250_C": 20.2, "log10_rate_constant_per_second": {"r²SCAN+rVV10": [-10.8, -4.8, -0.8], "rev-vdW-DF2": [-6.7, -1.5, 1.9], "optB88-vdW": [-7.1, -1.8, 1.7], "spread": [4.1, 3.3, 2.7]}}}, "fastest_reaction_by_r²SCAN+rVV10_at_250_C": {"equation": "OctSH → C₈H₁₇S* + H*, by S–H scission", "doubts": ["Some of these results are doubtful; see the notes after them."], "sort": "scission of its S–H bond", "lengths_at_its_top_Å": {"S–H, parting": 1.43}, "bader_charge_of_the_gas's_atoms_at_its_end_e": -1.14, "vibrations": "calculated", "log10_prefactor_per_second_at_250_C": 12.7, "notes_on_the_results": {"doubts": ["On its path the molecule comes near its periodic image, so the values include that contact."]}}, "other_reactions": [{"equation": "OctSH → C₈H₁₇S* + H*", "doubts": ["Some of these results are doubtful; see the notes after them."], "notes_on_the_results": {"doubts": ["On its path the molecule comes near its periodic image, so the values include that contact.", "Its reaction energy is that of a lower form of the product, to which no way was calculated."]}}, {"equation": "OctSH → C₈H₁₇S* + H*, by C–H scission", "doubts": ["Some of these results are doubtful; see the notes after them."], "notes_on_the_results": {"doubts": ["On its path the molecule comes near its periodic image, so the values include that contact."]}}]}, "Si₃N₄": {"cell": "2.33 nm², 210 atoms before the gas, 1×1 k-points and 510 eV", "whole_molecule": {"held_by": "1 hydrogen bond between its H and the face's N and 1 hydrogen bond between its S and the face's H", "shortest_distances_Å": {"its H to the face's N": 2.0, "its S to the face's H": 2.45}, "bader_charge_of_the_bound_molecule_e": -0.05, "binding_energy_eV": {"r²SCAN+rVV10": -1.03, "rev-vdW-DF2": -0.96, "optB88-vdW": -1.23, "HSE06-D3(BJ)": -1.2, "ωB97M-V": -1.08, "spread": "0.27 eV (26%)"}, "vibrations": "calculated", "desorption": {"log10_prefactor_per_second_at_250_C": 19.3, "log10_rate_constant_per_second": {"r²SCAN+rVV10": [8.1, 10.2, 11.7], "rev-vdW-DF2": [9.0, 11.0, 12.3], "optB88-vdW": [5.8, 8.4, 10.1], "HSE06-D3(BJ)": [6.1, 8.7, 10.4], "ωB97M-V": [7.6, 9.8, 11.3], "spread": [3.2, 2.6, 2.2]}}}, "fastest_reaction_by_r²SCAN+rVV10_at_250_C": {"equation": "NH₂* + OctSH → C₈H₁₇S* + NH₃", "sort": "condensation of its S–H with the face's N–H group", "lengths_at_its_top_Å": {"S–H, parting": 2.28, "H–N, forming": 1.03, "Si–S, forming": 2.82}, "reaction_energy_with_the_by_product_in_the_gas_eV": {"r²SCAN+rVV10": -0.42, "rev-vdW-DF2": -0.42, "optB88-vdW": -0.61, "HSE06-D3(BJ)": -0.62, "ωB97M-V": -0.49, "spread": "0.20 eV (48%)"}, "desorption_barrier_of_the_by_product_eV": {"r²SCAN+rVV10": 0.53, "rev-vdW-DF2": 0.5, "optB88-vdW": 0.55, "HSE06-D3(BJ)": 0.54, "ωB97M-V": 0.53, "spread": "0.05 eV (9%)"}, "vibrations": "calculated", "log10_prefactor_per_second_at_250_C": 11.8}, "other_reactions": [{"equation": "OctSH → C₈H₁₇S* + H*, by S–H scission, opening one of the face's Si–N bonds", "notes_on_the_results": {"doubts": ["At 250 °C its product mostly falls back."]}}]}}, "inhibitor_layers": {"W(110)": {"form": "a layer of C₈H₁₇S from OctSH, held by S–W bonds (OctSH → C₈H₁₇S* + ½ H₂)", "molecules_in_the_cell": 9, "molecules_per_nm2": 6.1, "height_Å": 13.2, "bonds_to_the_face": {"S–W": {"for_each_molecule": 3.0, "mean_Å": 2.59}}, "share_of_the_face_hidden_from_above": 0.99, "widest_opening_from_above_Å": 0.2, "widest_opening_with_one_missing_Å": 2.8, "energy_of_adding_the_first_eV": {"r²SCAN+rVV10": -3.28, "rev-vdW-DF2": -2.97, "optB88-vdW": -3.04, "spread": "0.31 eV (9%)"}, "loss_by_heat": {"equation": "C₈H₁₇S* → C₈H₁₇* + S*", "doubts": ["Some of these results are doubtful; see the notes after them."], "reaction_energy_eV": {"r²SCAN+rVV10": 0.29, "rev-vdW-DF2": 0.25, "optB88-vdW": 0.24, "spread": "0.05 eV (17%)"}, "vibrations": "calculated and estimated", "log10_rate_of_crossing_its_top_per_molecule_per_second": {"r²SCAN+rVV10": [5.0, 6.6, 7.6], "rev-vdW-DF2": [6.0, 7.4, 8.3], "optB88-vdW": [6.1, 7.4, 8.3], "spread": [1.1, 0.8, 0.7]}, "notes_on_the_results": {"doubts": ["By r²SCAN+rVV10 at 250 °C its product mostly falls back, so its rate of crossing is an upper limit on its decomposing by this path.", "In C₈H₁₇S* → C₈H₁₇* + S* nothing was followed to the gas. Its products lie where the path ended, which may be far above their lowest places. So the molecule may decompose nearly as fast as it crosses that top."]}}, "loss_by_H₂": {"equation": "C₈H₁₇S* + H₂ → OctSH + H*", "doubts": ["Some of these results are doubtful; see the notes after them."], "note": "In r²SCAN+rVV10 its top is crossed far faster than this, and the rate is set by the escape of what leaves.", "vibrations": "calculated", "notes_on_the_results": {"doubts": ["Its path passes through a minimum at -1.28 eV in r²SCAN+rVV10, and its rate includes the wait there, with another state's vibrations standing in for that minimum's.", "This is of H₂'s binding. No bound state of the whole molecule was found."]}}}, "Si₃N₄": {"form": "a layer of C₈H₁₇S from OctSH, held by S–Si bonds, in place of some of the face's NH₂ (OctSH + NH₂* → C₈H₁₇S* + NH₃)", "molecules_in_the_cell": 4, "molecules_per_nm2": 3.4, "height_Å": 8.1, "bonds_to_the_face": {"S–Si": {"for_each_molecule": 1.0, "mean_Å": 2.15}}, "share_of_the_face_hidden_from_above": 0.98, "widest_opening_from_above_Å": 0.9, "widest_opening_with_one_missing_Å": 1.9, "face's_protons_left_in_the_cell": {"N–H": 7}, "energy_of_adding_the_first_eV": {"r²SCAN+rVV10": -0.71, "rev-vdW-DF2": -0.7, "optB88-vdW": -0.92, "HSE06-D3(BJ)": -0.94, "ωB97M-V": -0.79, "spread": "0.24 eV (34%)"}, "notes_on_the_results": {"doubts": ["By r²SCAN+rVV10 this form wouldn't be taken up in 100 s at 100 Pa and then stay for a second, between 100 and 300 °C, so the layer may not form."]}}}, "precursor_on_a_full_layer": {"W(110)": {"note": "These take the layer as given, though r²SCAN+rVV10 doesn't show it to stay at 150 or 250 or 350 °C.", "cell": "1.48 nm², with 318 atoms in the slab and its layer, 2×2 k-points and a cutoff of 540 eV", "whole_molecule": {"held_by": "no bond or hydrogen bond, going by distances", "shortest_distances_Å": {"its O to an inhibitor's H": 2.67}, "height_of_its_Mo_above_the_undisturbed_layer's_highest_heavy_atom_Å": 4.3, "bader_charge_of_the_bound_molecule_e": -0.03, "binding_energy_eV": {"r²SCAN+rVV10": -0.3, "rev-vdW-DF2": -0.25, "optB88-vdW": -0.41, "spread": "0.16 eV (53%)"}, "vibrations": "estimated", "desorption": {"log10_rate_constant_per_second": {"r²SCAN+rVV10": ["at once", "at once", "at once"], "rev-vdW-DF2": ["at once", "at once", "at once"], "optB88-vdW": [12.8, "at once", "at once"]}}}}, "Si₃N₄": "It wasn't calculated, since this layer isn't shown to stay at any of these temperatures, by any of the methods."}, "precursor_on_a_layer_with_one_molecule_missing": {"Si₃N₄": "It wasn't calculated, since this layer isn't shown to stay at any of these temperatures, by any of the methods."}, "comparison": {"about": "These are calculated steps on ideal slabs, and no forecast of whether or where a film grows, even where the methods agree. A rule that we built on such steps called 22 of 50 published cases of selective deposition rightly (44%), where always saying “no selectivity” gets 25. What follows comes from the same states as the rates above. The precursor's uptake is how often an empty site gains it for at least a second. Where the bound molecule stays that long, every collision is assumed to count, less any that a calculated saddle before that state turns back. Otherwise it's the collisions times the chance of its likeliest reaction that leaves its central atom there. It has a range where a product can fall back or carry that atom off, or where the whole molecule, if it ignored its neighbours, would fill most sites but leaves within a second, as the further step that uses that state up takes a second or no time. Where r²SCAN+rVV10 has a by-product leave within that second, its calculated exit is the further step, and gives no range. By our own criterion the inhibitor stays where a lone molecule takes the layer's form within 100 s at 100 Pa, and then can't return to the gas within a second. A form that loses an H to a metal, or an acidic one to a bare metallic nitride's N or a metal's adsorbed O (whose hop to the metal is assumed), stays instead unless it's over 0.2 eV uphill in free energy, with that H adsorbed or gone as H₂ at 0.1 Pa, and always where we lack the H's energy. The layer is then taken to be complete, unless heat removes one of its molecules, or takes one over the top of a scission on a metal (other than a β hydrogen's), within a second, which may only thin it, and the precursor then has no rate. Nor has it where a form that wouldn't last crosses such a top, or loses one of two fragments other than H, sooner than it returns to the gas. Otherwise, where no form stays the surface is taken to be clean, though a few molecules may still break there, and where only another form does, whose layer wasn't calculated, the precursor has no rate. A layer is full by our own cut-off on what a further molecule gains, and a missing molecule's site is as it was before the inhibitor came. Further bonds, cross-links and reactions of a molecule's leftover ligands are left out, and only a few sorts of loss were searched. A form that has given off a by-product is assumed not to return, though on a hydroxylated oxide it might, by taking a neighbouring OH's proton.", "the_inhibitor's_fate": {"W(110)": {"r²SCAN+rVV10": ["thins or decomposes", "thins or decomposes", "thins or decomposes"], "rev-vdW-DF2": ["thins or decomposes", "thins or decomposes", "thins or decomposes"], "optB88-vdW": ["thins or decomposes", "thins or decomposes", "thins or decomposes"]}, "Si₃N₄": {"r²SCAN+rVV10": ["reacts too slowly to stay", "reacts too slowly to stay", "reacts too slowly to stay"], "rev-vdW-DF2": ["reacts too slowly to stay", "reacts too slowly to stay", "reacts too slowly to stay"], "optB88-vdW": ["reacts too slowly to stay", "reacts too slowly to stay", "reacts too slowly to stay"], "HSE06-D3(BJ)": ["reacts too slowly to stay", "reacts too slowly to stay", "reacts too slowly to stay"], "ωB97M-V": ["reacts too slowly to stay", "reacts too slowly to stay", "reacts too slowly to stay"]}}, "log10_of_the_precursor's_uptake_on_W(110)_over_that_on_Si₃N₄": {"without the inhibitor": {"r²SCAN+rVV10": [11.8, 10.3, 9.3], "rev-vdW-DF2": [13.2, 11.5, 10.3], "optB88-vdW": [10.4, 9.2, 8.4], "spread": [2.8, 2.3, 1.9]}}, "at_250_C": {"the inhibitor": "By r²SCAN+rVV10, on W(110) the inhibitor thins or decomposes, and on Si₃N₄ it reacts too slowly to stay. On W(110) heat breaks up a better-held molecule of the layer in very roughly 10^-7 s (C₈H₁₇S* → C₈H₁₇* + S*, +0.3 eV), though its fragments may rejoin. What that leaves can differ from the calculated gap. On Si₃N₄ the inhibitor would react in about 10^4.3 s, so a longer dose or a slightly lower barrier would leave some of it.", "without the inhibitor": "By r²SCAN+rVV10, on W(110) the precursor binds by 5.5 eV and stays, and is assumed to be taken up at every collision, which is an upper limit, as any barrier on its way in is left out. On W(110) its bound state already has a bond far longer than in the gas, and so is partly reacted. On Si₃N₄ the precursor is taken up by reacting (Mo(CO)₆ → Mo(CO)₅* + CO), at about 10^-6 s⁻¹. Its calculated uptake is at least tenfold faster on W(110) by all 3 methods."}}, "run_times": {"about": "Measured hours of all the calculations that this pair draws on, most of which other records share. A card is a GPU.", "programs": ["dft", "dft", "PET-MAD-S 1.6.0", "dft-python", "simple-dftd3 1.7"], "r²SCAN+rVV10": {"core_hours": 3313.6}, "rev-vdW-DF2": {"core_hours": 335.66}, "optB88-vdW": {"core_hours": 417.54}, "HSE06-D3(BJ)": {"core_hours": 49.65, "card_hours": 0.05}, "ωB97M-V": {"core_hours": 127.0, "card_hours": 0.09}, "searches, and other runs": {"core_hours": 1141.3, "card_hours": 0.3}}}